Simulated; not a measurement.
{"material": "amorphous Ti₅₄Ni₄₆", "nominal_atomic_percent": {"Ni": 46.0, "Ti": 54.0}, "how_its_cells_were_made": "The learned potential PET-MAD-S 1.6 cooled 6 melts of about 100 atoms (starting temperature 1500 to 1700 K) at 12 to 13 K/ps, with its pressure corrected to DFT's, to 45% of their starting temperature, and then to 300 K in a few ps. VASP, in r²SCAN at one k-point, without spin, then relaxed each glass's atoms and volume at 0 K. So fast a quench leaves more disorder than a real glass has, and the composition may really crystallise or unmix.", "cell": "Number 5 of 6. One cell's values scatter about the glass's.", "atoms_in_the_cell": {"Ni": 46, "Ti": 54}, "structure": {"method": "A learned potential's quench, relaxed in r²SCAN by VASP.", "cubic_cell_side_angstrom": 11.125, "positions_angstrom": {"Ni": [[6.24, 7.27, 3.12], [9.89, 10.75, 7.13], [10.34, 2.19, 1.87], [2.66, 7.68, 9.57], [3.13, 4.47, 7.53], [10.26, 4.02, 8.35], [1.08, 0.8, 3.38], [7.07, 3.75, 5.64], [5.02, 1.59, 1.52], [1.07, 3.75, 1.16], [3.03, 9.03, 6.39], [3.12, 4.17, 4.88], [6.2, 1.42, 7.69], [1.54, 1.06, 9.85], [5.03, 3.49, 8.53], [4.83, 4.05, 1.6], [7.26, 7.43, 7.38], [0.0, 10.16, 5.09], [7.81, 4.63, 3.45], [0.35, 10.23, 9.01], [8.48, 2.34, 9.37], [7.12, 0.72, 2.79], [2.46, 1.82, 5.55], [1.32, 8.19, 4.72], [5.01, 8.91, 1.99], [3.84, 0.51, 10.68], [6.64, 1.17, 5.23], [6.72, 7.89, 0.63], [1.94, 10.02, 11.07], [10.16, 8.68, 1.56], [6.91, 8.88, 9.48], [7.57, 8.5, 4.75], [1.47, 3.61, 9.44], [10.76, 5.32, 10.54], [5.96, 4.28, 10.63], [8.43, 4.61, 10.47], [1.34, 5.78, 4.38], [8.49, 0.76, 0.58], [9.41, 8.43, 6.35], [8.59, 6.88, 2.6], [8.55, 9.49, 11.1], [5.39, 10.66, 8.99], [4.47, 0.96, 4.09], [2.55, 7.87, 1.02], [1.5, 0.08, 7.01], [10.03, 5.51, 3.99]], "Ti": [[7.84, 9.22, 2.38], [3.13, 1.94, 8.2], [0.43, 6.65, 2.21], [9.3, 6.2, 8.46], [2.84, 6.53, 6.13], [5.75, 10.18, 4.03], [4.76, 8.11, 8.07], [6.93, 5.42, 1.43], [2.86, 10.19, 8.8], [9.36, 8.83, 8.76], [5.92, 2.95, 3.4], [2.51, 10.54, 4.64], [0.41, 8.08, 10.5], [8.09, 0.08, 9.31], [0.5, 3.53, 3.64], [3.58, 10.74, 1.89], [3.05, 2.42, 3.1], [7.83, 6.15, 5.4], [0.74, 8.68, 7.2], [7.63, 2.8, 1.05], [1.09, 9.52, 2.34], [10.95, 1.43, 5.37], [10.1, 8.28, 4.01], [4.54, 8.89, 10.67], [5.03, 5.53, 4.12], [1.2, 3.75, 6.54], [4.81, 2.84, 6.06], [9.01, 7.01, 0.07], [9.66, 3.92, 5.93], [6.28, 10.73, 0.6], [5.24, 7.92, 5.46], [7.12, 9.86, 6.96], [1.16, 5.94, 8.49], [1.87, 5.7, 0.0], [10.81, 6.38, 6.11], [10.58, 10.81, 11.12], [9.87, 0.05, 2.71], [3.26, 7.81, 3.44], [8.42, 1.65, 6.85], [7.38, 4.04, 8.16], [8.68, 2.41, 3.84], [5.43, 5.62, 6.96], [3.4, 3.01, 11.03], [5.9, 1.83, 10.03], [10.96, 1.52, 8.25], [6.61, 6.49, 9.64], [2.77, 5.06, 2.49], [4.02, 5.5, 9.48], [1.43, 1.29, 1.07], [4.57, 11.04, 6.6], [8.62, 10.76, 4.9], [9.68, 4.58, 1.72], [4.59, 6.51, 1.06], [10.44, 2.79, 10.68]]}}, "density": {"method": "The volume that VASP's r²SCAN gave after the learned potential's quench.", "known_error": "Against 31 measured amorphous metals it was 3% high on average, and its root-mean-square error in a change was 9%.", "g_per_cm3": 6.37}, "resistivity": {"method": "Calculated by the Kubo–Greenwood formula, in r²SCAN without spin, by our plane-wave PAW DFT code, at 500 eV on a shifted 3×3×3 mesh. The formula's delta function is broadened to a half-width of 0.1 eV at 1/e of its height. The conductivity is averaged over the axes. The structure is VASP's relaxed one, with no thermal motion, so the temperature enters only by the Fermi function. Spin–orbit coupling, localisation beyond the cell, and a real sample's impurities, voids and surfaces are left out.", "known_error": "It narrowly missed our bar on 93 measured amorphous metals with under 40% of Mn, Fe and Co. It was about 10% low on average, and the root-mean-square error of the logarithm was 26% (32% among films), against 53% for one constant. By a split made afterwards, the 71 that are based on transition metals give 21% against 28%, with 83% of clearly different pairs in the right order, where our bar is 85%. All ten that measure over 300 µΩ cm came out at 0.4 to 0.7 of that. Only one of the 93 held nitrogen, and none was a boride or phosphide of an early transition metal.", "cautions": ["Some of these results are doubtful; see the notes after them."], "at_300_k_microohm_cm": 212.0, "at_other_broadenings_microohm_cm": {"0.05 eV": 222.0, "0.2 eV": 193.0, "0.4 eV": 172.0}, "notes_on_the_results": {"cautions": ["In this cell, the program found no broadening at which the conductivity is level at 300 K.", "The ten checked alloys that were calculated at over 200 µΩ cm came out at 0.5 to 1.4 of their measured values, and mostly too low."]}}, "density_of_states": {"method": "Our sums over the same levels, in r²SCAN without spin, by our plane-wave PAW DFT code, each broadened by exp(−x²/s²) with s = 0.15 eV, and counting both spins.", "known_error": "It wasn't checked against measurements. A measured Sommerfeld coefficient is larger than the bare one, by the electrons' coupling to vibrations and spins.", "at_the_fermi_level_per_ev_and_atom": 0.91}, "run_times": ["r²SCAN ground state and Kubo–Greenwood sums in our DFT code (100 atoms): 312 s on 16 vCPUs (AMD EPYC)."]}